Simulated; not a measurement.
{"formula": "Y11Rh4Zn9", "space_group": "Cmmm", "property": "Bader charges", "method": {"name": "r²SCAN, with Bader's analysis of the density", "program": "our DFT code", "known_error": "In our tests on over 100 crystals, our DFT code's and VASP's mean charges of an element differed by 0.01 e in the median, and by about 0.3 e at most, in perchlorates, where our DFT code's match a calculation with all the electrons."}, "notes": ["Sites are numbered by element in the order of the structure's list, and are given only where an element's atoms differ by 0.05 e or more.", "A Bader charge is not an oxidation state: in a salt it's usually smaller, and in an alloy it also counts how the atoms share the space.", "Our own script averages the atoms' charges, and gives any maximum of the density on a bond between two like atoms of a non-metal or metalloid to those atoms.", "Electrons between the atoms, as in an electride, count as an atom's unless the density has a maximum there."], "structure": {"cell": {"a": 13.753, "b": 20.434, "c": 3.666}, "sites": [["Y", "2a", 0, 0, 0], ["Y", "4g", 0.2808, 0, 0], ["Y", "4i", 0, 0.1713, 0], ["Y", "4i", 0, 0.3651, 0], ["Y", "8p", 0.2469, 0.1685, 0], ["Rh", "8q", 0.1426, 0.4089, 0.5], ["Zn", "2c", 0.5, 0, 0.5], ["Zn", "8q", 0.1058, 0.2651, 0.5], ["Zn", "8q", 0.1346, 0.0762, 0.5]], "relaxed_in": "r²SCAN", "starting_structure": "a calculated one from the Alexandria database"}, "values": {"mean_charges_e": {"Y": 1.52, "Rh": -1.69, "Zn": -1.1}, "charges_of_unlike_sites_e": {"Y1": 1.46, "Y2": 1.59, "Y3": 1.43, "Y4": 1.62, "Y5": 1.49, "Zn1": -0.09, "Zn2": -1.21, "Zn3": -1.24}, "mean_basin_volumes_Å3": {"Y": 16.7, "Rh": 25.6, "Zn": 25.4}}, "ground_state": {"method": "r²SCAN", "program": "our DFT code", "energy_above_hull_meV_per_atom": 27, "magnetic_order": "none"}, "run_times": {"this_property": ["Our DFT code, r²SCAN single point with Bader charges (24 atoms, 168 k-points): 24 s on 16 vCPUs (AMD EPYC)."]}}